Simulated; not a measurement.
{"formula": "Sr6Mg23", "space_group": "Fm-3m", "property": "surface energy and work function", "of": {"face": "(1 1 1)", "terminations": ["2 Mg (out of 3 Mg), with Mg at 1.15 Å beneath it as cut", "Mg (out of 3 Mg), with Mg at 1.15 Å beneath it as cut"]}, "method": {"name": "r²SCAN on a slab", "program": "dft", "known_error": "In our r²SCAN tests, work functions were 0.2 eV too low on average and up to 0.7 (37 faces of 16 crystals), and five elements' mean surface energies within 21% of measurement; compounds' are untested."}, "notes": ["The surface stress is rough: in our test on one face of a metal, it went from 0.8 to 1.9 N/m with the mesh and the thickness.", "The cut shares one plane's atoms unevenly between the two sides, and a face that ends in a whole plane can have very different values.", "The cut breaks 18.7 Mg–Mg (3.05 to 3.25 Å), 12.5 Sr–Mg (3.72 to 3.78 Å) and 6.2 Sr–Sr (4.37 Å) bonds per nm², for the two new faces together.", "The slab's two sides differ, so its energy and stress are their means, and any pair of numbers is in the order of the terminations.", "The slab is bare and stoichiometric. A learned potential (PET-OMat) chose its cut and starting positions, from which r²SCAN relaxed it, with its middle held. A reconstruction may have been missed, and no other thickness was tried."], "caution": "The crystal's structure or ground state is in some doubt; see the notes after the results.", "values": {"mean_surface_energy_J_per_m2": 0.7, "work_function_eV": [3.44, 3.38], "mean_tensile_surface_stress_averaged_over_directions_N_per_m": 0.4, "outer_atoms_move_out_from_slab_middle_A": [{"Mg": -0.21}, {"Mg": -0.22}]}, "structure": {"cell": {"a": 14.894}, "sites": [["Sr", "24e", 0.2925, 0, 0], ["Mg", "4a", 0, 0, 0], ["Mg", "24d", 0, 0.25, 0.25], ["Mg", "32f", 0.1223, 0.1223, 0.1223], ["Mg", "32f", 0.3248, 0.3248, 0.3248]], "relaxed_in": "r²SCAN", "starting_structure": "a measured one from the Crystallography Open Database", "slab": {"atoms": 58, "thickness_A": 17.2, "surface_cell": {"a": 10.53, "b": 10.53, "gamma": 120.0}}}, "ground_state": {"method": "r²SCAN", "program": "dft", "energy_above_hull_meV_per_atom": 0, "magnetic_order": "none"}, "notes_on_the_results": {"notes": ["Another cut of this face gives 0.68 J/m², as the mean of its two sides.", "The remaining notes are on the crystal's structure and ground state.", "The crystal's relaxation moved far from the starting structure."]}, "run_times": {"this_property": ["The learned potential PET-OMat, first guess at the structure, which DFT may not use (29 atoms): 7 s on 4 vCPUs (Intel Xeon).", "The learned potential PET-OMat, screening and relaxations of candidate slabs, 4 runs: from 37 s (at most 112 atoms, 1 face) to 2.1 min (at most 200 atoms, 4 faces) on 16 vCPUs (AMD EPYC), summing to 5.1 min.", "r²SCAN relaxation in a fixed cell, 2 runs (58 atoms, 16 k-points, cell with vacuum): 5 s (5 steps) and 6 s (4 steps) on one H100 GPU.", "r²SCAN relaxation in a fixed cell, 5 runs (58 atoms, cell with vacuum): from 26 s (16 k-points, 4 steps) to 89 s (12 k-points, 4 steps) on 16 vCPUs, summing to 6.0 min.", "r²SCAN single point, 6 runs: from 2.0 min (58 atoms, 36 k-points, cell with vacuum) to 5.1 min (29 atoms, 312 k-points) on 4 vCPUs, summing to 23 min.", "r²SCAN single point, 4 runs (58 atoms, cell with vacuum): from 74 s (36 k-points) to 99 s (24 k-points) on 16 vCPUs (AMD EPYC), summing to 5.5 min.", "Together these used 6.0 vCPU-hours and 11 s of an H100.", "These runs were for 7 cuts of its faces together."]}}